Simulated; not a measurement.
{"formula": "TiAgZn6", "space_group": "Amm2", "property": "relaxed structure and formation energy", "method": {"name": "r²SCAN", "program": "dft", "known_error": "On alloys and other crystals with few anions or none in our tests, it missed measured formation enthalpies by 0.05 eV per atom and volumes by 1.5% on average. Its competing phases and elements may have used any of our builds. Put on one zero, their energies agreed within 0.13 meV per atom in nine of ten, but about one magnetic run in fifty ended in another state."}, "notes": ["A learned potential took the relaxation's first steps, and DFT finished it. No distortion of lower symmetry was looked for, except any that an order of spins or orbitals brings, so the crystal may be unstable against one.", "The hull is built from a list of measured and predicted phases of these elements, in the same method. Most of those were relaxed by a learned potential and then loosely by DFT, which in a few left the potential's cell as it was.", "In our tests the cohesive energies of 22 transition metals missed by 0.4 eV per atom on average, and a compound carries its elements' errors in proportion.", "The states at the Fermi level are averaged over about 0.1 eV.", "A label such as Zn1 counts that element's sites, in the structure's order.", "The formation energy is relative to ω-Ti (lower in r²SCAN than its usual form), fcc Ag and hcp Zn.", "Our list of phases has no other structure of this formula, so none was compared.", "r²SCAN can give a metal moments that are too large, or that the real one lacks, and can choose the wrong order."], "caution": "Some of these results are doubtful; see the notes after them.", "structure": {"cell": {"a": 4.209, "b": 6.173, "c": 9.15}, "sites": [["Ti", "2a", 0, 0, 0], ["Ag", "2b", 0.5, 0, 0.2594], ["Zn", "2a", 0, 0, 0.4545], ["Zn", "2b", 0.5, 0, 0.8123], ["Zn", "4d", 0, 0.2115, 0.7246], ["Zn", "4e", 0.5, 0.2182, 0.533]], "relaxed_in": "r²SCAN", "before_relaxation": {"source": "a calculated one from the Alexandria database", "space_group": "Amm2", "cell": {"a": 4.236, "b": 6.322, "c": 9.219}, "sites": [["Ti", "2a", 0, 0, 0], ["Ag", "2b", 0.5, 0, 0.2538], ["Zn", "2a", 0, 0, 0.451], ["Zn", "2b", 0.5, 0, 0.8119], ["Zn", "4d", 0, 0.2111, 0.7225], ["Zn", "4e", 0.5, 0.2172, 0.5288]]}}, "values": {"formation_energy_eV_per_atom": -0.089, "energy_above_hull_meV_per_atom": 45, "cohesive_energy_eV_per_atom": 2.14, "band_gap_eV": 0.0, "states_at_fermi_level_per_eV_per_atom": 0.36, "unenhanced_sommerfeld_coefficient_mJ_per_K2_per_mol_of_atoms": 0.85, "density_g_per_cm3": 7.65, "volume_Å3_per_atom": 14.86, "magnetic_order": "antiferromagnetic", "kind_of_order_is_decided_in_this_method": false, "net_moment_μB_per_formula_unit": 0.0, "dimensions_of_bonding": 3, "is_polar": true, "nearest_neighbours_Å": {"Zn–Zn": 2.6, "Ag–Zn": 2.71, "Ti–Zn": 2.72}, "neighbours": {"Ti": "12 Zn at 2.72 to 3.11 Å and 2 Ag at 3.17 Å", "Ag": "12 Zn at 2.71 to 3.12 Å and 2 Ti at 3.17 Å", "Zn1": "8 Zn (4 at 2.60, 2 at 2.76 and 2 at 2.79 Å), 2 Ag at 2.76 Å and 2 Ti at 3.11 Å [distorted anticuboctahedron]", "Zn2": "8 Zn (4 at 2.60, 2 at 2.67 and 2 at 2.89 Å), 2 Ti at 2.72 Å and 2 Ag at 3.12 Å [distorted anticuboctahedron]", "Zn3": "7 Zn at 2.60 to 2.79 Å, 2 Ti at 2.72 and 2.84 Å and 2 Ag at 2.78 Å", "Zn4": "7 Zn at 2.60 to 2.89 Å, 2 Ag at 2.71 and 2.84 Å and 2 Ti at 2.75 Å"}, "lowest_mixture_of_other_formulas": [{"formula": "Ti5Zn39", "space_group": "C2/m", "share_of_atoms": 0.379, "formation_energy_eV_per_atom": -0.119, "structure_is_by_analogy": true}, {"formula": "AgZn2", "space_group": "Fd-3m", "share_of_atoms": 0.375, "formation_energy_eV_per_atom": -0.048, "structure_is_by_analogy": true}, {"formula": "TiZn2", "space_group": "P6_3/mmc", "share_of_atoms": 0.246, "formation_energy_eV_per_atom": -0.29, "structure_is_from": "the Materials Project"}], "energy_above_that_mixture_meV_per_atom": 45}, "notes_on_the_results": {"notes": ["The magnetic order is undecided, since the lowest states are too close to rank with confidence."]}, "run_times": {"relaxation_and_ground_state": ["The learned potential PET-MAD, first guess at the structure, which DFT may not use (8 atoms): 16 s on 4 vCPUs (AMD EPYC).", "r²SCAN single point, 7 runs (8 atoms): from 12 s (288 k-points, light settings) to 48 s (288 k-points, spin-polarised, light settings) on 4 vCPUs, summing to 2.9 min.", "r²SCAN single point, 7 runs (spin-polarised): from 11 s (16 atoms, 144 k-points, light settings) to 42 s (32 atoms, 96 k-points, light settings) on 16 vCPUs (AMD EPYC), summing to 2.8 min.", "r²SCAN relaxation, 2 runs (spin-polarised, 4 steps): 16 s (8 atoms, 288 k-points) and 32 s (16 atoms, 360 k-points) on 16 vCPUs (AMD EPYC).", "r²SCAN single point (16 atoms, 144 k-points, spin-polarised, light settings): 67 s on 16 vCPUs (AMD EPYC).", "r²SCAN single point with band energies (16 atoms, 360 k-points, bands at 180 k-points, spin-polarised): 67 s on 16 vCPUs (Intel Xeon).", "Together these used 1.8 vCPU-hours."]}}